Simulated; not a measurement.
{"formula": "Tb2Cu(SO4)2(OH)4", "space_group": "P2_1/c", "property": "magnetic ground state among collinear orders", "method": {"name": "r²SCAN", "program": "our DFT code", "known_error": "On insulators without a U in our tests, it told rightly whether a magnet has a net moment or is an antiferromagnet in 124 of 135, missed measured ordered moments by 0.4 μB on average, and gave an order to 9 of 22 that really have none. Its competing phases and elements may have used one too. Put on one zero, their energies agreed within 0.13 meV per atom in nine of ten, but about one magnetic run in fifty ended in another state."}, "notes": ["The moments are spins alone, and a site's is that within a sphere whose radius is about 0.4 of its atom's shortest bond.", "A label such as O1 counts that element's sites, in the structure's order.", "Tb is calculated as trivalent, with its 4f electrons held in the core, so their moment and levels are left out. Its PAW file is pslibrary's, regenerated with an added f projector that was set by agreement with VASP.", "Tb's filled 4f level can really lie above the anions' bands, and narrow the gap greatly."], "caution": "Some of these results are doubtful; see the notes after them.", "values": {"magnetic_order_without_4f_moments": "antiferromagnetic", "kind_of_order_is_decided_in_this_method": true, "net_moment_without_4f_moments_μB_per_formula_unit": 0.0, "site_moments_without_4f_moments_μB": {"Cu": [0.68, -0.68], "O1": [0.03, -0.03], "O2": [0.03, -0.03]}, "list_of_orders": [{"order": "the ground state's order (spins opposed in none of the Cu–Cu pairs at 6.27 Å, all at 6.31 Å and none at 6.67 Å)", "energy_meV_per_magnetic_atom": -6.8}, {"order": "spins opposed in all of the Cu–Cu pairs at 6.27 Å, all at 6.31 Å and none at 6.67 Å", "energy_meV_per_magnetic_atom": -6.8}, {"order": "spins opposed in none of the Cu–Cu pairs at 6.27 Å, half at 6.31 Å and all at 6.67 Å", "energy_meV_per_magnetic_atom": -4.0}, {"order": "spins opposed in all of the Cu–Cu pairs at 6.27 Å, half at 6.31 Å and all at 6.67 Å", "energy_meV_per_magnetic_atom": -3.9}, {"order": "parallel spins", "energy_meV_per_magnetic_atom": 0}]}, "structure": {"cell": {"a": 6.272, "b": 6.669, "c": 10.711, "beta": 98}, "sites": [["Tb", "4e", 0.0765, 0.0079, 0.3189], ["Cu", "2a", 0, 0, 0], ["H", "4e", 0.2501, 0.7134, 0.6231], ["H", "4e", 0.2736, 0.621, 0.3867], ["S", "4e", 0.3615, 0.1693, 0.6291], ["O", "4e", 0.1051, 0.6819, 0.6373], ["O", "4e", 0.1217, 0.6574, 0.373], ["O", "4e", 0.1961, 0.0574, 0.5402], ["O", "4e", 0.2501, 0.1934, 0.744], ["O", "4e", 0.4126, 0.1399, 0.0761], ["O", "4e", 0.4495, 0.5407, 0.8389]], "relaxed_in": "r²SCAN", "starting_structure": "a measured one from the Crystallography Open Database"}, "ground_state": {"method": "r²SCAN", "program": "our DFT code", "energy_above_hull_meV_per_atom": 0}, "notes_on_the_results": {"notes": ["By their coarse meshes of k-points, the list's energies can be several meV off.", "Spins are parallel out to 6.27 Å, and opposed in all of the Cu–Cu pairs at 6.31 Å and in none at 6.67 Å. The spins form alternating (001) layers, 5.3 Å apart. With its spins parallel, the net moment is 1.00 μB per formula unit, which counts the spin outside the spheres too.", "This is the lowest state found from nine collinear starts. The list's distances and energies, per Cu, are from rougher runs with fewer k-points, on the structure relaxed from parallel spins. With the full k-points, and relaxed only where that promised a gain, this state lies 6.8 meV per Cu below parallel spins. Relaxing this order promised next to no gain, so its structure is the one to which the parallel start relaxed. The list leaves out further states, from −3.5 up.", "Without a U, the gap in r²SCAN of a compound with moments on an open d shell can be several times too narrow."]}}